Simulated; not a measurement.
{"formula": "KCoRuCl6", "space_group": "C2", "property": "refractive index and optical absorption", "method": {"name": "r²SCAN+U+rVV10 by independent particles, moved to HSE06's gap, without excitons, local fields, phonons or spin–orbit coupling", "program": "dft", "known_error": "We have no test on magnets, and in our tests on 54 other crystals with direct gaps over 1.2 eV, it missed the refractive index measured below the gap by 3% on average."}, "notes": ["The onsets share the error of HSE06's gap. In our tests on 44 magnetic insulators of 3d metals, HSE06 missed the measured gap, mostly an edge of absorption, by 0.7 eV on average, and was usually too wide.", "The remaining notes are on the crystal's structure and ground state.", "The crystal's structure is within 0.1 Å of space group P312.", "r²SCAN+U+rVV10 can choose the wrong magnetic order, or give one to a crystal that really has none.", "With a U, an order of the d orbitals can distort a crystal far more than it really does."], "caution": "Some of these results are doubtful; see the notes after them.", "values": {"refractive_index_at_long_wavelengths": 1.86, "electronic_permittivity": 3.45, "refractive_index_at_589_nm": 1.96, "refractive_index_at_589_nm_by_polarisation": {"at 10° from c": 1.87, "at 11° from a": 1.98, "along b": 2.02}, "birefringence_at_long_wavelengths": 0.09, "birefringence_at_589_nm": 0.154, "abbe_number": null, "onset_of_direct_absorption_at_1_per_μm_eV": 2.22, "onset_above_band_gap_eV": 0.12, "onset_of_direct_absorption_at_10_per_μm_eV": 3.69, "direct_absorption_at_589_nm_per_μm": 0.049, "efficiency_of_an_ideal_solar_cell_0.5_μm_thick_by_direct_absorption_percent": 9.9}, "structure": {"cell": {"a": 6.223, "b": 10.75, "c": 6.866, "beta": 90.53}, "sites": [["K", "2a", 0, 0, 0], ["Co", "2b", 0, 0.6691, 0.5], ["Ru", "2b", 0, 0.3331, 0.5], ["Cl", "4c", 0.1285, 0.4974, 0.7019], ["Cl", "4c", 0.1745, 0.1875, 0.6998], ["Cl", "4c", 0.1877, 0.8215, 0.6981]], "relaxed_in": "r²SCAN+U+rVV10 (U = 2.3 eV on Co)", "starting_structure": "a calculated one from the Alexandria database"}, "ground_state": {"method": "r²SCAN+U+rVV10", "program": "dft", "energy_above_hull_meV_per_atom": 34, "magnetic_order": "antiferromagnetic", "kind_of_order_is_decided_in_this_method": false}, "notes_on_the_results": {"notes": ["Every transition is moved up by 1.47 eV, which makes the least direct gap 2.10 eV, as in HSE06. That is also its band gap.", "The transition across r²SCAN+U+rVV10's least direct gap is forbidden or nearly so: its Kane energy 2|p|²/m is under 0.01 eV. No transition at that point up to 3.0 eV higher has a mean Kane energy of 1 eV.", "Some polarisation reaches 1 per μm at 2.21 eV, and at 2.56 eV all of them do, a spread of 0.35 eV. The first polarisation lies at 4° from a and the last along c, 84° apart. In between, the strongest absorption falls back to 0.04 per μm, at 2.38 eV.", "Up to 9 eV, the mean ε₂, smoothed by 0.1 eV, has peaks of 0.54 at 2.6 eV, 0.88 at 3.7 eV, 1.1 at 4.7 eV and 4.3 at 6.4 eV.", "Light of 589 nm lies above the direct gap, so the index there is the real part of a complex one, which we haven't tested and which can change fast with the wavelength. The mean index rises by 0.1077 from 656 to 486 nm, for an Abbe number of 8.9, which doesn't count, since the crystal absorbs at or near those wavelengths.", "Sunlight (AM1.5G) offers 12.4 mA/cm² above the band gap of 2.10 eV, of which a film 500 nm thick on a mirror, with no reflection at its front, absorbs 6.0. With only the radiative loss of a perfect absorber with that gap, a film's efficiency would be 9.9%. That is as uncertain as the absorption near the edge.", "The shift exceeds the gap that it corrects, so the strength of the absorption near the edge is uncertain. Where that absorption is strong, the index is uncertain too, even at long wavelengths. In a magnet one shift for all transitions is crude, and those within an ion's own shell, which colour many such crystals, are missing.", "The remaining notes are on the crystal's structure and ground state.", "The crystal's relaxation began in space group P312 with 9 atoms in the primitive cell, and didn't keep that symmetry.", "The magnetic order is undecided, since the lowest states are too close to rank with confidence.", "The gap depends on the order: in r²SCAN+U+rVV10 and on the same k-points, another state, with a net moment of 2.0 μB per formula unit, has a gap that is 0.12 eV narrower.", "The crystal has moments on Ru, which has no U, and in our tests on such compounds the gap in r²SCAN+U+rVV10 was typically a third of HSE06's.", "The ground state leaves out spin–orbit coupling, which is strong on Ru, and can change or remove the moments, and with them the order and any gap."]}, "run_times": {"this_property": ["HSE06 single point with band energies (18 atoms, 24 k-points, bands at 4 k-points, spin-polarised): 3.6 min on 16 vCPUs (Intel Xeon).", "r²SCAN+U+rVV10 single point with independent-particle optics (18 atoms, 96 k-points, 188 bands, k·p interpolation between the k-points, spin-polarised): 75 s on 16 vCPUs (AMD EPYC).", "r²SCAN+U+rVV10 single point with independent-particle optics (18 atoms, 96 k-points, 1 k-point for the optics, 48 empty bands, spin-polarised): 3.9 min on 16 vCPUs (Intel Xeon).", "Together these used 2.4 vCPU-hours."]}}